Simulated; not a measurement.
{"formula": "BaCa2MgAu4", "space_group": "R-3m", "property": "Bader charges", "method": {"name": "r²SCAN, with Bader's analysis of the density", "program": "our DFT code", "known_error": "In our tests on over 100 crystals, our DFT code's and VASP's mean charges of an element differed by 0.01 e in the median, and by about 0.3 e at most, in perchlorates, where our DFT code's match a calculation with all the electrons."}, "notes": ["A Bader charge is not an oxidation state: in a salt it's usually smaller, and in an alloy it also counts how the atoms share the space.", "Our own script averages the atoms' charges, and gives any maximum of the density on a bond between two like atoms of a non-metal or metalloid to those atoms.", "Electrons between the atoms, as in an electride, count as an atom's unless the density has a maximum there.", "The values leave out spin–orbit coupling."], "values": {"mean_charges_e": {"Ba": 1.29, "Ca": 1.38, "Mg": 1.51, "Au": -1.39}, "mean_basin_volumes_Å3": {"Ba": 29.2, "Ca": 13.9, "Mg": 7.1, "Au": 35.0}}, "structure": {"cell": {"a": 5.013, "c": 28.165}, "sites": [["Ba", "3a", 0, 0, 0], ["Ca", "6c", 0, 0, 0.2334], ["Mg", "3b", 0, 0, 0.5], ["Au", "6c", 0, 0, 0.1283], ["Au", "6c", 0, 0, 0.4023]], "relaxed_in": "r²SCAN", "starting_structure": "a calculated one from the Alexandria database"}, "ground_state": {"method": "r²SCAN", "program": "our DFT code", "energy_above_hull_meV_per_atom": 75, "magnetic_order": "none"}, "run_times": {"this_property": ["Our DFT code, r²SCAN single point with Bader charges (8 atoms, 500 k-points): 20 s on 4 vCPUs (AMD EPYC)."]}}